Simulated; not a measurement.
{"formula": "Ba2Ag4SnGe3", "space_group": "P-4m2", "property": "optical response and colour of a metal", "method": {"name": "r²SCAN", "program": "dft", "known_error": "In our tests on 21 metals, its reflectance near 633 nm missed the measured one by 4 percentage points in the median, but by 19 to 28 in copper, TiN and AuAl₂, and in an earlier test by 38 in VN."}, "notes": ["The spectrum is that of independent particles, without local fields or spin–orbit coupling. The free electrons' damping isn't calculated, but taken as 0.1 eV. The transitions between bands are smeared by 0.1 eV, and their lifetimes, which would smooth peaks and dips, are left out.", "A reflectance is a flat surface's at normal incidence, and the colour is that of its mirror reflection in daylight. They and ε are means over polarisations. The film is free-standing and has that mean ε, and the sunlight is AM1.5G. The sphere is far smaller than the wavelength, and a value for a range is a mean over photon energy. The dip is the lowest clear local minimum from 390 to 750 nm, and its place is only rough.", "r²SCAN puts the filled d bands of Ag too high, so any transitions from them begin too low, in a true metal by some tenths of an eV.", "The lowest plasmon is taken as the first energy at which ε₁ rises through zero with an ε₂ under 2, or under 5 if that zero is sharp. The strongest peak of energy loss can lie far higher. Over 8 eV ε₁ often grazes zero, so the plasmon can be many eV wide, and another zero could have counted. Its energy hasn't been tested against measurement."], "values": {"unscreened_plasma_energy_of_free_electrons_eV": 4.78, "least_unscreened_plasma_energy_over_polarisations_eV": 3.77, "polarisation_of_plasmon_and_onset": "across c", "lowest_plasmon_eV": 11.49, "interband_onset_eV": null, "reflectance_percent": {"450 nm": 37, "550 nm": 40, "633 nm": 55, "650 nm": 57}, "permittivity_at_633_nm": {"ε1": -5.3, "ε2": 8.0}, "dip_in_reflectance": {"wavelength_nm": 480, "reflectance_percent": 34}, "interband_ε2": {"0.5 eV": 50, "0.75 eV": 31, "1 eV": 32, "1.25 eV": 16, "1.5 eV": 9.8, "2 eV": 7.3, "3 eV": 10, "5 eV": 6.8}, "plasmonic_quality_−ε1/ε2_at_633_nm": 0.66, "colour_CIELAB": {"L*": 72, "a*": 11, "b*": 8, "C*": 13}, "sunlight_absorbed_by_an_opaque_piece_percent": 39, "daylight_through_a_10_nm_film_percent": 51, "width_of_hyperbolic_range_eV": 0.0, "absorption_of_a_small_sphere_in_water_um2_per_um3": {"400 to 700 nm": 26, "700 to 1350 nm": 7.1}, "mean_interband_ε2_from_800_to_2500_nm": 26}, "structure": {"cell": {"a": 4.632, "c": 11.185}, "sites": [["Ba", "2g", 0, 0.5, 0.2405], ["Ag", "1a", 0, 0, 0], ["Ag", "1b", 0.5, 0.5, 0], ["Ag", "2g", 0, 0.5, 0.6402], ["Sn", "1c", 0.5, 0.5, 0.5], ["Ge", "1d", 0, 0, 0.5], ["Ge", "2g", 0, 0.5, 0.8773]], "relaxed_in": "r²SCAN", "starting_structure": "a calculated one from the Alexandria database"}, "ground_state": {"method": "r²SCAN", "program": "dft", "energy_above_hull_meV_per_atom": 80, "magnetic_order": "none"}, "notes_on_the_results": {"notes": ["The free electrons' plasma energy is 4.78 eV (5.2 across c and 3.8 along c). The plasmon is given for light polarised across c, where the crystal conducts best. That polarisation's ε₁ first rises through zero at 2.50 eV, but with an ε₂ of 6.7 that is too damped to count as a plasmon. The lowest zero that is sharp, or has little loss, is the plasmon at 11.49 eV.", "Up to 8 eV, the mean ε₂ of the transitions between bands has a local peak of 10 at 3.1 eV. For light polarised across c, the ε₂ of the transitions between bands is already over 1 at 0.3 eV, the lowest energy that is looked at, so no onset is given. A clear window, in which it stays under 1 just above the plasmon, is looked for only where the plasmon lies under 5 eV.", "At 633 nm, by axis, ε is −7.1 + 8.5i across c and −1.6 + 7.1i along c. Depending on the polarisation, it reflects 62% across c and 42% along c, a contrast of 20 points.", "Between 0.5 and 5 eV, a small sphere of it in water absorbs with its most prominent peak at 2.16 eV, where its cross-section for each volume is 32 μm² per μm³ and ε is −3.9 + 6.5i for the polarisation that absorbs most. By 5 eV that cross-section has risen further, to 74. The sphere's plasmon needs ε₁ near −3.5 and a small ε₂.", "From 3.11 eV to 4.84 eV, ε₁ is negative for one polarisation and positive for another, and that is the widest of several such stretches. But to count as hyperbolic it has to be larger in size than ε₂ in both, and no such range is 0.05 eV wide. Within that stretch it comes nearest at 3.92 eV, where ε is −2.4 + 7.4i across c and 2.2 + 8.2i along c."]}, "run_times": {"this_property": ["r²SCAN single point with independent-particle optics (10 atoms, 256 k-points, 128-point k-mesh for the optics, 155 bands, k·p interpolation between the k-points): 1.8 min on 4 vCPUs (AMD EPYC)."]}}